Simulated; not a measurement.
{"formula": "LaPN2", "space_group": "C2/c", "property": "elastic stiffness", "method": {"name": "r²SCAN, from the stresses under strains of about 1% with the atoms relaxed, at 0 K", "program": "dft", "known_error": "In our tests of r²SCAN on semiconductors and insulators without moments, the bulk modulus was typically 6% from the measured one (167 crystals), and the shear modulus 4%, mostly too high (57)."}, "notes": ["The constants are the independent ones, in Voigt's notation, with x along a and y in the plane of a and b.", "The first three moduli are a polycrystal's, as Hill's means of Reuss's and Voigt's bounds, and they give the sound speeds and the Debye temperature. The hydrostatic bulk modulus is a single crystal's, in the limit of zero pressure. The minimum conductivity is Cahill's estimate of what vibrations alone would carry in the same solid fully disordered, at high temperature, and isn't the crystal's.", "An elastically stable crystal can still have unstable vibrations."], "caution": "Some of these results are doubtful; see the notes after them.", "values": {"bulk_modulus_GPa": 83.9, "shear_modulus_GPa": 29.8, "young_modulus_GPa": 79.8, "poisson_ratio": 0.34, "elastically_stable": true, "elastic_constants_GPa": {"C11": 183, "C12": 46.0, "C13": 83.9, "C22": 147, "C23": 43.7, "C33": 127, "C44": 21.8, "C55": 40.6, "C66": 18.3, "C15": -35.6, "C25": -3.7, "C35": -20.6, "C46": -8.9}, "density_g_per_cm3": 4.69, "hydrostatic_bulk_modulus_GPa": 78.5, "bulk_modulus_bounds_GPa": [78.5, 89.4], "shear_modulus_bounds_GPa": [24.5, 35.0], "universal_anisotropy_index": 2.3, "bulk_over_shear_modulus": 2.82, "young_moduli_along_x_y_z_GPa": [112, 129, 84.0], "linear_compressibilities_along_x_y_z_per_TPa": [3.07, 4.42, 5.26], "longitudinal_sound_speed_km_per_s": 5.13, "transverse_sound_speed_km_per_s": 2.52, "mean_sound_speed_km_per_s": 2.83, "debye_temperature_K": 324, "minimum_lattice_thermal_conductivity_W_per_m_K": 0.84}, "structure": {"cell": {"a": 7.014, "b": 6.366, "c": 6.986, "beta": 116.06}, "sites": [["La", "4e", 0, 0.1502, 0.25], ["P", "4e", 0, 0.656, 0.25], ["N", "8f", 0.1208, 0.2094, 0.6435]], "relaxed_in": "r²SCAN", "starting_structure": "a calculated one from the Open Quantum Materials Database"}, "ground_state": {"method": "r²SCAN", "program": "dft", "energy_above_hull_meV_per_atom": 203, "magnetic_order": "none"}, "notes_on_the_results": {"notes": ["The crystal is so anisotropic that its polycrystal's shear modulus, and what follows from that, is only a rough guide.", "The remaining notes are on the crystal's structure and ground state.", "At its size, the gap in r²SCAN is typically 20 to 40% too narrow, by our tests, and can be under half the real one."]}, "run_times": {"this_property": ["r²SCAN relaxation in a fixed cell for the elastic constants, 9 runs (8 atoms, 144 k-points): from 6 s (2 steps) to 16 s (6 steps) on 16 vCPUs (AMD EPYC), summing to 98 s."]}}